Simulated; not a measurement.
{"property": "capture of carriers at a defect's level", "host": "β-Si₃N₄", "formula": "Si3N4", "space_group": "P6_3/m", "defect": "C on a site of Si next to Ti on a site of Si", "symbol": "C_Si–Ti_Si", "level": "(-2/-3)", "method": "Every value is calculated by DFT, and not measured, in our plane-wave PAW DFT code. Each is under its method's name: the screened hybrid HSE06; DD-r²SCAN, which is r²SCAN with a share of 1/ε∞ = 0.248 of unscreened exact exchange; the middle-range hybrid HISS; or plain r²SCAN, whose gap is too narrow. The cell has 168 sites, on r²SCAN's lattice, with one mean-value k-point and smooth cutoffs centred on 480 eV (HSE06 and HISS) and 510 eV (DD-r²SCAN and r²SCAN). Each charge's start came from a search of many sites, shapes and spins in r²SCAN and HSE06, on an earlier build. HSE06 relaxed those starts. To find two states that a downhill path joins, one charge's structure is then given the other charge and relaxed. Each method relaxed both states at those spins, and followed each along the line through the minima, with closed shells kept unpolarised. Lower electronic states were searched for at both minima's structures, and not at the other points. The points take a looser SCF tolerance than the default, which moved a test's energy by under 0.2 meV. Where the carrier leaves its orbital on the defect, the difference of the two curves is extended as a straight line. Levels have Kumagai and Oba's correction (Phys. Rev. B 89, 195205), and count from that method's own band edges. The ions beyond the cell are added, as a second vibration that a point charge displaces, to the relaxation energies, Huang–Rhys factors, light, barriers and cross-sections. Cross-sections follow Alkauskas, Yan and Van de Walle (Phys. Rev. B 90, 075202), on each method's anharmonic curves. All take HSE06's electron–phonon coupling with the bands within 26 meV of the edge, uncorrected for the cell's charge, and a point charge's Sommerfeld factor at HSE06's harmonic mean mass. That analysis is by our own code. There is no spin–orbit coupling, dispersion term, vibrational entropy or narrowing of the gap by vibrations.", "lab_check": {"result": "This kind missed most of the marks that were set before it was compared with measurements. Only its levels passed. The figures are HSE06's, mostly for Si, Ge and GaN, and no gate oxide or silicon nitride was checked.", "levels": "Passed in HSE06 and DD-r²SCAN, and missed in the other two. 55 of 57 were found, and missed by 0.13 eV on average (10% of the gap), and by up to 0.67. DD-r²SCAN's missed by 0.13, HISS's by 0.18 and r²SCAN's by 0.28. Differences within a host missed by 0.14 eV, which is 90% of their mean size, though those over 0.2 eV had the right sign in 93% of pairs. The only three in oxides (Ga₂O₃ and ZnO) were all about 0.4 eV too shallow (34 to 71% of their depth). HSE06's gaps of GaN and AlN are 8% too narrow, and the other hybrids' 5 to 16% too wide. Oxides' gaps may be further off.", "relaxation_energies": "Missed. 20 were too large by 0.17 eV on average (53% of the measured mean), as an offset and not a factor, and the other hybrids' were larger still. In GaN about 0.07 eV of that comes from how the measured ones are defined. Changes within a host were good to 28%, and those over 0.1 eV had the right sign in 96% of pairs. Ten phonon energies were 37% too low, largely as they leave out the ions beyond the cell.", "light": "Missed. All 16 energies were too low, by 0.45 eV on average (17%; DD-r²SCAN's missed by 12% and HISS's by 11%) and by up to 1.3 in ZnO, though changes over 0.2 eV within a host all had the right sign. Ten widths in GaN were within 11% on average, but their order was unreliable.", "cross_sections": "Missed badly. 30 of 44 got a value. The 16 that release under three times their relaxation energy were off by a median factor of 10, and by up to 10⁵. The other 14 were off by a median factor of about 6,000, and by up to 10¹⁰ or more, nearly all too low, as were all 7 at attractive centres.", "barriers": "Missed. The cross-sections' own had a value for only 11, which missed by 0.02 eV on average, or as much as their size. Of the 16 classical barriers on the curves, 8 were under 0.1 eV, and the rest were 0.12 to 2.3 eV. So a high barrier or a small cross-section here doesn't show that the real capture is slow."}, "known_error": "A random sample, of 69 levels of 25 defects, was repeated in HSE06 in a cell about twice as large, at one k-point. In gaps over 2 eV the levels moved by 0.3% of the gap on average, the relaxation energies by 1.5% of their mean and the barriers by 5% of theirs. In narrower gaps those were 1.3%, 7% and 27%, the last mostly in a few cases. Cross-sections typically moved under twofold, but at worst by over 10⁵ (in Ge). By the later, fuller set of those repeats, about one in nine distances between the minima, and one in seven Huang–Rhys factors, moved by 10% or more. Searching 26 crossings in all coordinates changed their barriers by about 20% of their mean, and lowered 5 by over 0.1 eV. In a small cell, VASP's HSE06 repeated 172 sums of the two relaxation energies to 0.3% of their mean in the wider gaps, and to 0.5% in the narrower. In one more it ended in another electronic state, and was 55% higher. A barrier that rests on an extended curve is rough. Searching 61 defects again, with three times the random moves, found a lower state at 7 of their 183 stable charges (4%).", "definitions": "Q is the mass-weighted distance along the straight line from the higher charge's minimum (x = 0) to the lower's (x = 1). A charge's relaxation energy is its energy at the other's structure above its own minimum. Its phonon energy is from the cell's curvature along Q about that minimum, and its Huang–Rhys factor counts the phonons in its relaxation. A barrier on the curves is the least classical energy at which the two states meet, with the carrier at its band's edge. Tunnelling or a crossing off the line can make a real activation energy far lower, and a repulsive centre's field adds to it. Marcus's is (released − λ)²/4λ, for the mean relaxation energy λ, where the two are within twofold. A capture is inverted if it releases more than the final charge's relaxation energy. Light's energies are vertical ones, between the level and that band's edge. They're given where they lie in the gap and both charges keep the carrier on the defect, and don't show that it glows. A width is at half height, for a Gaussian. It takes one vibration along the line for all those in the cell, and so is narrower than they would give wherever soft and stiff ones both take part. A cross-section is for direct capture by many phonons alone, into one final structure, and is the coefficient over √(3kT/m), with the density-of-states mass. It leaves out capture through excited or hydrogen-like states, other vibrations, Auger capture and light, so a real one can be far larger. The carrier is taken to be in its band, though many oxides trap holes by themselves. A host's atom between the sites, with an empty site beside it, has sometimes just swung aside by about 1 Å, with its bonds whole. A small v is a vacancy.", "notes_with_values_in_HSE06_unless_they_name_another_method": ["Some of these results are doubtful; see the notes after them."], "band_gap_eV": {"HSE06": 5.77, "DD-r²SCAN": 6.95, "HISS": 6.62, "r²SCAN": 4.99}, "level_above_valence_band_eV": {"HSE06": 5.01, "DD-r²SCAN": 5.47, "HISS": 5.31, "r²SCAN": 4.56}, "distance_between_the_minima_u½Å": {"HSE06": 1.44, "DD-r²SCAN": 1.38, "HISS": 1.31, "r²SCAN": 1.52}, "longest_move_of_an_atom_Å": {"HSE06": 0.18, "DD-r²SCAN": 0.18, "HISS": 0.17, "r²SCAN": 0.19}, "part_of_each_relaxation_energy_from_ions_beyond_the_cell_eV": 0.21, "states": [{"charge": -2, "net_spin_μB": 0, "structure_in_HSE06": "One C lies 0.79 Å from a 4-fold site of Si, with 3 N at 1.41 to 1.52 Å and 1 Ti at 2.19 Å. One Ti lies 0.35 Å from a 4-fold site of Si, with 4 N at 1.90 to 2.03 Å and 1 C at 2.19 Å. Those two atoms are 2.19 Å apart.", "relaxation_energy_eV": {"HSE06": 0.74, "DD-r²SCAN": 0.76, "HISS": 0.77, "r²SCAN": 0.72}, "phonon_energy_meV": {"HSE06": 47, "DD-r²SCAN": 50, "HISS": 53, "r²SCAN": 44}, "Huang_Rhys_factor": {"HSE06": 13.0, "DD-r²SCAN": 13.0, "HISS": 12.0, "r²SCAN": 13.0}}, {"charge": -3, "net_spin_μB": 1, "structure_in_HSE06": "One C lies 0.76 Å from a 4-fold site of Si, with 3 N at 1.41 to 1.53 Å and 1 Ti at 2.18 Å. One Ti lies 0.43 Å from a 4-fold site of Si, with 5 N at 1.96 to 2.69 Å and 1 C at 2.18 Å. Those two atoms are 2.18 Å apart.", "relaxation_energy_eV": {"HSE06": 0.73, "DD-r²SCAN": 0.76, "HISS": 0.77, "r²SCAN": 0.7}, "phonon_energy_meV": {"HSE06": 46, "DD-r²SCAN": 49, "HISS": 52, "r²SCAN": 43}, "Huang_Rhys_factor": {"HSE06": 13.0, "DD-r²SCAN": 13.0, "HISS": 12.0, "r²SCAN": 13.0}}], "electron_capture": {"reaction": "C_Si–Ti_Si(-2) + e⁻ → C_Si–Ti_Si(-3)", "centre": "repulsive", "energy_released_eV": {"HSE06": 0.76, "DD-r²SCAN": 1.48, "HISS": 1.32, "r²SCAN": 0.43}, "barrier_on_the_curves_eV": {"HSE06": 0.0, "r²SCAN": 0.03}, "Marcus's_barrier_eV": {"HSE06": 0.0, "DD-r²SCAN": 0.17, "HISS": 0.1, "r²SCAN": 0.03}, "emitted_light_eV": {"DD-r²SCAN": 0.72, "HISS": 0.55}, "its_width_at_0_K_eV": {"DD-r²SCAN": 0.54}, "absorbed_light_that_frees_the_carrier_eV": {"HSE06": 1.49, "DD-r²SCAN": 2.24, "HISS": 2.09, "r²SCAN": 1.14}, "doubts_on_the_cross_section": "A point charge overstates the repulsion of so heavy or weakly screened a carrier.", "direct_multiphonon_cross_section_at_300_K_cm²": {"HSE06": 2.6e-20, "DD-r²SCAN": 1.1e-21, "HISS": 3.5e-21, "r²SCAN": 1.3e-20}, "its_range_among_the_hybrids_in_decades": 1.4, "in_HSE06": {"coupling_eV_per_u½Å": 0.024, "coupling_taken_at": "C_Si–Ti_Si(-3)", "Sommerfeld_factor_at_300_K": 1.1e-05, "coefficient_at_300_K_cm³_per_s": 3.6e-13, "cross_section_cm²": {"150 K": 8.8e-22, "450 K": 1.2e-19}, "its_activation_energy_near_300_K_eV": 0.11}}, "hole_capture": {"reaction": "C_Si–Ti_Si(-3) + h⁺ → C_Si–Ti_Si(-2)", "centre": "attractive", "energy_released_eV": {"HSE06": 5.01, "DD-r²SCAN": 5.47, "HISS": 5.31, "r²SCAN": 4.56}, "barrier_on_the_curves_eV": {"HSE06": "over 2.5", "DD-r²SCAN": "over 2.5", "HISS": "over 2.5", "r²SCAN": "over 2.5"}, "Marcus's_barrier_eV": {"HSE06": "over 2.5", "DD-r²SCAN": "over 2.5", "HISS": "over 2.5", "r²SCAN": "over 2.5"}, "emitted_light_eV": {"HSE06": 4.27, "DD-r²SCAN": 4.71, "HISS": 4.53, "r²SCAN": 3.85}, "its_width_at_0_K_eV": {"HSE06": 0.53, "DD-r²SCAN": 0.55, "HISS": 0.56, "r²SCAN": 0.52}, "absorbed_light_that_frees_the_carrier_eV": {"HSE06": 5.74, "DD-r²SCAN": 6.23, "HISS": 6.08}, "doubts_on_the_cross_section": "In HSE06 the capture releases over three times its relaxation energy, where one vibration gives far too little, and other routes usually take over. An attractive centre often captures much faster through its hydrogen-like states.", "direct_multiphonon_cross_section_at_300_K_cm²": {"HSE06": "under 1e-24", "DD-r²SCAN": "under 1e-24", "HISS": "under 1e-24", "r²SCAN": "under 1e-24"}, "in_HSE06": {"coupling_eV_per_u½Å": 0.013, "coupling_taken_at": "C_Si–Ti_Si(-2)", "Sommerfeld_factor_at_300_K": 62.0}}, "agreement_between_methods": {"the_level_lies": {"in the gap's upper half": "HSE06, DD-r²SCAN, HISS and r²SCAN"}, "the_lower_barrier_on_the_curves_is": {"the electron's": "HSE06, DD-r²SCAN, HISS and r²SCAN"}, "the_electron's_capture_is": {"inverted": "HSE06, DD-r²SCAN and HISS", "not inverted": "r²SCAN"}, "the_hole's_capture_is": {"inverted": "HSE06, DD-r²SCAN, HISS and r²SCAN"}, "range_of_λ_among_the_hybrids_as_percent_of_its_mean": 5}, "atoms_in_HSE06": {"orbital_that_takes_the_carrier": "By Löwdin's projections at x = 0.5 and one k-point, which can make like atoms differ, it has 81% on Ti1 (mostly d), and 1% on the half of the atoms that is furthest from the defect.", "bonds_and_near_distances_that_change_most_Å_from_-2_to_-3": ["N6–Ti1 2.027 → 2.138", "N1–Ti1 1.901 → 1.989", "N4–Ti1 1.899 → 1.987", "N7–Ti1 2.773 → 2.686", "Si1–N9 1.779 → 1.813", "Si1–N1 1.689 → 1.657"], "columns": "atom | place at x = 0, in Å from the defect's middle | move to x = 1, in Å | moments at x = 0 and 1, in μB | Bader charges likewise", "nearest_atoms": ["C1 | 0.87 0.52 0.40 | 0.01 0.02 0.02 | 0.00 0.00 | 0.75 0.67", "Ti1 | -0.87 -0.52 -0.40 | 0.06 -0.07 0.08 | 0.00 0.81 | 2.03 1.78", "N1 | -0.23 0.23 1.22 | 0.02 0.17 0.07 | 0.00 0.02 | -1.74 -1.83", "N2 | 2.20 -0.03 0.86 | 0.02 0.01 0.03 | 0.00 0.00 | -1.93 -1.96", "N3 | 0.95 1.81 -0.40 | 0.06 0.02 0.00 | 0.00 0.00 | -1.95 -1.98", "N4 | -0.32 -0.03 -2.15 | -0.02 0.04 -0.01 | 0.00 0.03 | -2.21 -2.30", "N5 | -1.43 -2.37 -0.44 | -0.02 -0.07 -0.03 | 0.00 0.00 | -2.21 -2.27", "N6 | -2.76 0.23 -0.43 | -0.04 -0.03 0.00 | 0.00 0.02 | -2.23 -2.29", "N7 | 1.29 -2.25 -0.45 | 0.00 0.00 -0.01 | 0.00 0.01 | -2.39 -2.40", "N8 | 1.15 2.09 2.69 | 0.10 0.04 0.04 | 0.00 0.00 | -2.31 -2.30", "Si1 | -1.11 -0.41 2.52 | 0.01 0.05 -0.05 | 0.00 0.03 | 3.19 3.17", "N9 | -1.39 -2.16 2.46 | 0.01 0.02 -0.02 | 0.00 0.00 | -2.39 -2.38"]}, "curves_in_HSE06": {"columns": "x | Q in u½Å | the cell's energy in eV above its own minimum, of C_Si–Ti_Si(-2) | of C_Si–Ti_Si(-3). Brackets mark a point that the curve leaves out, as one charge's electrons are changing their state there or before it, and a dash one that wasn't obtained.", "points": ["-2.12 | -3.07 | 2.607 | –", "-1.57 | -2.27 | 1.405 | (3.196)", "-1.04 | -1.50 | 0.605 | 2.099", "-0.51 | -0.73 | 0.143 | 1.175", "0.00 | 0.00 | 0.000 | 0.521", "0.25 | 0.36 | 0.034 | 0.294", "0.50 | 0.72 | 0.135 | 0.131", "0.75 | 1.08 | 0.301 | 0.033", "1.00 | 1.44 | 0.531 | 0.000", "1.52 | 2.19 | 1.203 | 0.140", "2.07 | 2.99 | 2.204 | 0.598", "2.65 | 3.82 | 3.519 | 1.396", "3.25 | 4.70 | 5.205 | 2.593"]}, "host_crystal": {"primitive_cell_Å": ["0.0000 0.0000 -2.9061", "3.8027 -6.5865 0.0000", "-7.6055 0.0000 0.0000"], "supercell_matrix": [[0, 2, 1], [0, 1, -1], [-4, -1, 0]], "nearest_image_Å": 13.2, "means_over_directions_in_r²SCAN": {"optical_permittivity": 4.02, "static_permittivity": 7.75, "mean_longitudinal_optical_phonon_meV": 130}, "masses_of_one_band_and_valley_in_HSE06": {"electron": {"density_of_states": 0.71, "harmonic_mean": 0.47}, "hole": {"density_of_states": 1.0, "harmonic_mean": 0.96}}}, "notes_on_the_results": {"notes_with_values_in_HSE06_unless_they_name_another_method": ["In the search for starts C_Si–Ti_Si(-2) had another spin within 0.1 eV, so its spin is undecided.", "This C_Si–Ti_Si(-3) lies 0.13 eV above the lowest that was found at that charge, and so is metastable. The level between the two charges' lowest states is at 4.89 eV from the valence band's edge."]}, "run_times": ["HSE06 relaxation and search for lower electronic states in our DFT code, 4 runs (168 atoms): 19 to 34 s each on one H100.", "HSE06 in our DFT code: both charges' relaxations, the points of both curves, and the searches for lower electronic states (168 atoms): 149 s on one H100.", "HSE06 relaxation of the perfect supercell, and band edges in the primitive cell, in our DFT code (168 atoms): 27 s on one H200.", "HSE06 electron–phonon couplings with the band edges in our DFT code (168 atoms): 109 s on one H100.", "DD-r²SCAN in our DFT code: both charges' relaxations, the points of both curves, and the searches for lower electronic states (168 atoms): 198 s on one H100.", "DD-r²SCAN relaxation of the perfect supercell, and band edges in the primitive cell, in our DFT code (168 atoms): 17 s on one H200.", "HISS in our DFT code: both charges' relaxations, the points of both curves, and the searches for lower electronic states (168 atoms): 201 s on one H100.", "HISS relaxation of the perfect supercell, and band edges in the primitive cell, in our DFT code (168 atoms): 37 s on one H200.", "r²SCAN in our DFT code: both charges' relaxations, the points of both curves, and the searches for lower electronic states (168 atoms): 621 s on 32 vCPUs (AMD EPYC 9755).", "r²SCAN relaxation of the perfect supercell, and band edges in the primitive cell, in our DFT code (168 atoms): 12 s on 32 vCPUs (AMD EPYC)."]}